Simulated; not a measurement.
{"formula": "RbSr2Nb3O10", "space_group": "P4/mmm", "property": "orbital make-up of the electronic states", "method": {"name": "r²SCAN, with Löwdin's projections of the states", "program": "our DFT code", "known_error": "In our tests on 61 crystals, our DFT code and VASP agreed within 0.05 eV on a centre and 1 point on a share nine times in ten, but another choice of orbitals often changes a share by 10 to 60% of itself, and typically moves a centre by 0.1 eV, or by 0.3 for an early metal's d and 0.7 for a metal's p."}, "notes": ["Our DFT code projects the states on free atoms' orbitals, made orthogonal by Löwdin's method, and our own script averages over energy, so counts and shares are approximate.", "A shell's centre is the mean energy of the middle 80% of its filled states, over all its element's atoms, and its marks are the means around their 10% and 90% points. Its count includes its share of the bonds, so a formally empty shell has one too.", "What a shell has below the lowest energy that is counted, as in the 2s bands of N, O and F, is left out, so its count can be short.", "Energies are from the valence-band top, and states are counted down to −12 eV, or −17 for Rb 4p. A shell may have gaps between its marks, so its centre is a mean and needn't be a level. Weight in a distant band can pull a mark far out, and the centre too.", "The shares of the highest filled and the lowest empty state are means over any states that are degenerate with them. Those within 0.3 eV can differ, since a flatter band nearby can outweigh that state.", "The rest of the states lies in shells that aren't named, such as most elements' outer s, or in no orbital, as between the atoms. Most metals' empty p shells aren't projected on, so their neighbours' counts and shares take in part of that weight.", "The empty d shell of Sr is projected on for the shares, and not for the counts.", "The d shell of Sr is wide enough to take in part of the neighbours' states, so its weight in the filled states can be too high.", "These states are calculated without spin–orbit coupling, which would split Rb 4p.", "The remaining notes are on the crystal's structure and ground state.", "The gap in r²SCAN is typically 20 to 30% too narrow, by our tests."], "values": {"filled_shells": {"Rb 4p": {"electrons_per_atom": 6.0, "centre_eV": -9.02, "lower_mark_eV": -9.2, "upper_mark_eV": -8.8}, "Nb 4d": {"electrons_per_atom": 2.6, "centre_eV": -3.52, "lower_mark_eV": -4.8, "upper_mark_eV": -1.8}, "O 2p": {"electrons_per_atom": 5.0, "centre_eV": -2.1, "lower_mark_eV": -4.3, "upper_mark_eV": -0.6}}, "shares_within_0.3_eV_of_the_valence_band_top_percent": {"O 2p": 97, "Sr 4d": 1, "the rest": 1}, "shares_within_0.3_eV_of_the_conduction_band_bottom_percent": {"Nb 4d": 94, "O 2p": 4, "Sr 4d": 1}, "shares_of_the_highest_filled_state_percent": {"O 2p": 99, "the rest": 1}, "shares_of_the_lowest_empty_state_percent": {"Nb 4d": 98, "Sr 4d": 2}}, "structure": {"cell": {"a": 3.933, "c": 15.24}, "sites": [["Rb", "1a", 0, 0, 0], ["Sr", "2g", 0, 0, 0.3542], ["Nb", "1d", 0.5, 0.5, 0.5], ["Nb", "2h", 0.5, 0.5, 0.2134], ["O", "2e", 0, 0.5, 0.5], ["O", "2h", 0.5, 0.5, 0.0979], ["O", "2h", 0.5, 0.5, 0.372], ["O", "4i", 0, 0.5, 0.2406]], "relaxed_in": "r²SCAN", "starting_structure": "a measured one from the Crystallography Open Database"}, "ground_state": {"method": "r²SCAN", "program": "our DFT code", "energy_above_hull_meV_per_atom": 0, "magnetic_order": "none"}, "notes_on_the_results": {"notes": ["The highest energy at which Rb 4p holds most of the states is −8.73 eV, and the next band begins 2.75 eV above that."]}, "run_times": {"this_property": ["Our DFT code, r²SCAN single point with density of states, 2 runs (16 atoms, 147 k-points, 784-point k-mesh for the density of states): 14 to 16 s each on 16 vCPUs (AMD EPYC).", "Of these, the runs added for the analysis of the shells used 4.3 vCPU-minutes.", "Of these, the runs added for the analysis of the band edges used 3.7 vCPU-minutes."]}}